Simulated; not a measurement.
{"formula": "ZnNi2O3(O2)", "space_group": "C2/m", "property": "altermagnetism and spin splitting", "method": {"name": "r²SCAN+U (U = 2.4 eV on Ni)", "program": "dft", "known_error": "Its classing of a given order agreed with a second analysis for all 137 antiferromagnets in our tests, so it is as sure as the calculated order and structure."}, "notes": ["These values belong to the calculated collinear order, which may well not be the real one, and another order would have others.", "The remaining notes are on the crystal's structure and ground state.", "The crystal's O₂ or O₃ groups have unpaired electrons, which r²SCAN+U spreads into a band. The superoxides of K, Rb and Cs are really insulators (Kováčik et al., 2012, arXiv:1206.1423), and this crystal may well be one too.", "r²SCAN+U can choose the wrong magnetic order, or give one to a crystal that really has none."], "caution": "The crystal's structure or ground state is in some doubt; see the notes after the results.", "values": {"is_altermagnet": false, "largest_spin_moment_within_a_sphere_μB": 1.42}, "structure": {"cell": {"a": 10.781, "b": 3.811, "c": 10.431, "beta": 105.19}, "sites": [["Zn", "4i", 0.0955, 0, 0.2144], ["Ni", "4i", 0.2573, 0, 0.6006], ["Ni", "4i", 0.2656, 0, 0.9083], ["O", "4i", 0.0902, 0, 0.6461], ["O", "4i", 0.0938, 0, 0.7738], ["O", "4i", 0.1991, 0, 0.0634], ["O", "4i", 0.212, 0, 0.4089], ["O", "4i", 0.3659, 0, 0.7822]], "relaxed_in": "r²SCAN+U (U = 2.4 eV on Ni)", "starting_structure": "a calculated one from the Alexandria database"}, "ground_state": {"method": "r²SCAN+U", "program": "dft", "energy_above_hull_meV_per_atom": 217, "magnetic_order": "antiferromagnetic", "kind_of_order_is_decided_in_this_method": false}, "notes_on_the_results": {"notes": ["In the calculated order, spins are parallel out to 3.81 Å, and opposed in all of the Ni2–Ni2 pairs at 4.91 Å and in none of the Ni1–Ni2 pairs at 4.97 Å. An element's sites are numbered as they come in the structure. The real crystal's pattern can be another.", "It isn't an altermagnet, since a translation takes one spin's atoms to the other's, which makes the two spins' bands the same at every k-point. None of the orders that were searched is one.", "The remaining notes are on the crystal's structure and ground state.", "The magnetic order is undecided, since the lowest states are too close to rank with confidence."]}}